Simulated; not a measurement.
{"formula": "ZnAuF5", "space_group": "P-1", "property": "lattice thermal conductivity", "of": {"temperature_K": 600}, "method": {"name": "the phonons' Boltzmann equation with three-phonon, four-phonon and isotope scattering, and wave-like tunnelling between branches, on forces from r²SCAN", "program": "The DFT code, phono3py 4.13 and FourPhonon 1.3, with our own scripts for the force constants", "known_error": "In our tests near 300 K, some in PBEsol, crystals that were too anharmonic for this method or had imaginary modes came out at 0.3 to 4 times the measured value."}, "notes": ["The crystal is taken as perfectly ordered, and any mixing of its elements on one kind of site, as in a solid solution, would usually lower the conductivity, and greatly if their masses differ widely.", "An element's sites are numbered in the order in which the structure lists them.", "Wavevectors q are in the reciprocal axes of the conventional cell.", "The values leave out spin–orbit coupling.", "The remaining notes are on the crystal's structure and ground state.", "In our tests on compounds of Rh, Ir, Pd, Pt or Au with oxygen or a halogen, the gap in r²SCAN was typically 30 to 50% narrower than HSE06's, which may itself be too wide."], "caution": "Some of these results are doubtful; see the notes after them.", "values": {"conductivity_W_per_m_K": null}, "structure": {"cell": {"a": 3.826, "b": 4.987, "c": 5.479, "alpha": 91.11, "beta": 98.07, "gamma": 109.31}, "sites": [["Zn", "1a", 0, 0, 0], ["Au", "1g", 0, 0.5, 0.5], ["F", "1d", 0.5, 0, 0], ["F", "2i", 0.1414, 0.3699, 0.8165], ["F", "2i", 0.1875, 0.2345, 0.3429]], "relaxed_in": "r²SCAN", "starting_structure": "a calculated one, made by putting other elements into a structure from the Materials Project or the Crystallography Open Database and relaxing it with the learned potential PET-OMat"}, "ground_state": {"method": "r²SCAN", "program": "dft", "energy_above_hull_meV_per_atom": 11, "magnetic_order": "none"}, "notes_on_the_results": {"notes": ["The conductivity isn't settled, since at 600 K the calculated widths of its phonons are on average 13.5% of their frequencies, and we trust this perturbation theory only up to 8%. Without four-phonon scattering, whose calculated rates are unsure once they are so high, the mean width would be 9.0%. The fitted force constants give no imaginary phonon.", "The solution itself came to 1.41 W/(m K), as a mean over directions. That and the figures below may be far off, and count as no values. In our tests, crystals that were too anharmonic mostly came out at 0.4 to 0.9 times their measured conductivities, but CuI at 4 times. The force constants were fitted to the forces in 206 randomly displaced supercells, with Born charges found by perturbation theory with r²SCAN.", "By direction, the solution came to 1.56 W/(m K) along a, 1.47 along b and 1.57 along c, and its principal values are 0.82, 1.57 and 1.84. The lowest lies 34° from the normal to a and c.", "The heat capacity is 2.84 MJ/(m³ K). In displacements as large as classical thermal motion's, the cubic forces are 26% of the harmonic ones. The strongest bonds set that figure, which says little of a loosely held atom. Over all the modes, most of which carry little heat, the phonons' widths are on average 13.5% of their frequencies, and would be 9.0% without four-phonon scattering. Four-phonon collisions make 30% of the scattering of those that carry the heat.", "Half of the heat is carried by phonons below 48 cm⁻¹, and nine tenths below 208, in a spectrum that reaches 638 and whose widest gap runs from 322 to 469. Half is carried by free paths of over 3.6 nm, in modes that hold 2.2% of the heat capacity. Half is carried by phonons that are faster than 2.1 km/s, and half by those that live longer than 1.9 ps. These medians follow whichever modes still carry the heat, so more scattering can raise them. Those figures are of the mean over directions. In the worst one, half of the heat is carried by modes that hold 1.4% of the heat capacity, and the carriers' velocities have a median component that way of 1.2 km/s, and their lifetimes a median of 1.9 ps. In the best, those are 1.3%, 1.8 km/s and 2.1 ps.", "By frequency, in steps of 50 cm⁻¹ from zero, the shares of the heat are 53, 24, 8, 5, 4 and 2%, with 5% above 300. By branch, counted from the lowest at each wavevector, the first 6 carry 23, 27, 22, 5, 3 and 2%, and the other 15 together 18%.", "These are the 8 modes with the largest shares of the heat on this mesh of 1,485 wavevectors, each with its number of equivalent wavevectors, its frequency, speed and lifetime, and their joint share: branch 3 at q = (0, 1/11, 0), ×2, 16 cm⁻¹, 3.7 km/s, 18 ps, 2.6%; branch 3 at q = (0, 0, 1/9), ×2, 23 cm⁻¹, 3.9 km/s, 7.3 ps, 1.3%; branch 1 at q = (0, 1/11, 0), ×2, 10 cm⁻¹, 2.0 km/s, 26 ps, 1.1%; branch 3 at q = (1/15, 0, 0), ×2, 27 cm⁻¹, 3.9 km/s, 6.0 ps, 0.9%; branch 3 at q = (1/15, 0, −1/9), ×2, 32 cm⁻¹, 3.9 km/s, 5.7 ps, 0.9%; branch 2 at q = (0, 1/11, 0), ×2, 15 cm⁻¹, 3.1 km/s, 8.8 ps, 0.9%; branch 1 at q = (1/15, 0, 0), ×2, 7 cm⁻¹, 1.5 km/s, 38 ps, 0.9%; branch 3 at q = (1/15, −1/11, 0), ×2, 29 cm⁻¹, 3.8 km/s, 5.7 ps, 0.9%. The modes nearest Γ also stand for the longer waves that the mesh misses, so their shares, and those of the lowest frequencies, depend on the mesh. The four-phonon rates are sampled at random, so the lifetime and share of a mode that is scattered mostly that way can be far off.", "It would be 33% higher without four-phonon scattering, the same with one isotope of each element, and the same by relaxation times, which treat every collision as resisting the flow. Tunnelling between modes gives 34% of it, or 0.48 W/(m K), which is left out of the shares of the heat above. Our own correction for the longest sound waves, which phono3py's mesh samples poorly, gives 6% of the conductivity. In grains of 100 nm, whose walls scatter every phonon, it is 1.33 W/(m K), or 94% as much. That includes 0.48 W/(m K) of tunnelling, which was calculated again with the walls' scattering added to the modes' widths. Of the heat in those grains, tunnelling aside, half is carried below 50 cm⁻¹ and nine tenths below 215, and the lowest three branches carry 69%. With tunnelling, the conductivity within such a grain is 1.48 W/(m K) along a, 1.38 along b and 1.48 along c. Tunnelling isn't calculated again for the mean values without four-phonon scattering and with one isotope of each element, but is held at 0.48 W/(m K).", "By the fitted force constants, the lowest optical mode at Γ is 99 cm⁻¹, moving the atoms mostly along a, with 59% of its kinetic energy on Zn, 25% on Au and 16% on F (14% on F1); and the lowest mode of the waves that double the cell, at q = (1/2, 1/2, 1/2), is 28 cm⁻¹, with 100% of its kinetic energy on F (49% on F2 and 26% on F1). Under 40 cm⁻¹ the fit can be off by tens of cm⁻¹, and can hide a weak instability. A mode can be low because its atoms are heavy, so these shares needn't show which atom is held most loosely.", "At 600 K its phonons are strongly damped. Heat then also shifts their frequencies, which is left out, and can change the value by a third or more.", "In its harmonic spectrum, by frozen waves, a mode at Γ or on the zone's boundary is too soft, beside the calculation's noise, to be sure of its frequency or that it's real."]}, "run_times": {"this_property": ["Drawing of randomly displaced supercells: 2 s on 4 vCPUs (AMD EPYC).", "r²SCAN single point, 210 runs: from 6 s (28 atoms, 2×2×2 k-mesh) to 27 s (35 atoms, 12 k-points) on 4 vCPUs (AMD EPYC), summing to 45 min.", "r²SCAN DFPT permittivity and Born charges with their ground state (7 atoms, 168 k-points, further k-points of its own for the field's response): 23 s on 16 vCPUs (AMD EPYC).", "phono3py and FourPhonon, phonon Boltzmann transport with three-phonon scattering and randomly sampled four-phonon processes, after a fit of force constants to given forces (7 atoms, 1,485 three-phonon q-points): 7.1 min on 16 vCPUs (AMD EPYC).", "Together these used 5.0 vCPU-hours."]}}